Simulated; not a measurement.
{"formula": "Y6CuAu5", "space_group": "Cmmm", "property": "plasma frequency and Fermi velocity", "method": {"name": "r²SCAN", "program": "The DFT code and BoltzTraP2 26.3.1", "known_error": "In our tests on 28 metals, its plasma frequencies missed the measured ones by 13% in the median and were mostly too high, most of all in the magnets Fe and FeSn, at 1.7 and 2.6 times the measured."}, "notes": ["BoltzTraP2 interpolated the bands from 847 irreducible k-points. The sums over the Fermi surface are at 300 K, without spin–orbit coupling. The plasma frequency is Drude's, unscreened. All electrons are taken to have one mean free path λ, which isn't calculated. Correlations that make electrons heavier are left out."], "structure": {"cell": {"a": 5.038, "b": 15.15, "c": 7.143}, "sites": [["Y", "4k", 0, 0, 0.249], ["Y", "8n", 0, 0.3345, 0.2478], ["Cu", "2b", 0.5, 0, 0], ["Au", "2c", 0.5, 0, 0.5], ["Au", "4i", 0, 0.1605, 0], ["Au", "4j", 0, 0.1698, 0.5]], "relaxed_in": "r²SCAN", "starting_structure": "a calculated one from the Alexandria database"}, "values": {"plasma_frequency_eV": 4.58, "rms_fermi_velocity_1e5_m_per_s": 5.92, "resistivity_times_mean_free_path_1e-16_ohm_m2": 14.8, "lowest_plasma_frequency_eV": 4.51, "highest_plasma_frequency_eV": 4.63, "resistivity_times_mean_free_path_along_best_axis_1e-16_ohm_m2": 14.5, "resistivity_times_mean_free_path_along_worst_axis_1e-16_ohm_m2": 15.4}, "ground_state": {"method": "r²SCAN", "program": "dft", "energy_above_hull_meV_per_atom": 37, "magnetic_order": "none"}, "notes_on_the_results": {"notes": ["The plasma frequency is 4.63 eV along b, 4.59 along a and 4.51 along c, with a root mean square of 4.58. On their own k-mesh, these sums have 0.52 states per eV and atom at the Fermi level.", "The resistivity times λ is 14.5 × 10⁻¹⁶ Ω m² along b, 14.5 along a and 15.4 along c, with a harmonic mean of 14.8."]}, "run_times": {"this_property": ["r²SCAN single point with band energies, 7 runs (12 atoms, 160 k-points): from 12 s (bands at 60 k-points) to 32 s (bands at 847 k-points) on 16 vCPUs (AMD EPYC), summing to 2.5 min.", "BoltzTraP2, band interpolation and Boltzmann transport, 4 runs (12 atoms): from 4 s (9 bands, 60 irreducible k-points) to 8 s (11 bands, 847 irreducible k-points) on 4 vCPUs (AMD EPYC), summing to 23 s.", "Together these used 42 vCPU-minutes."]}}